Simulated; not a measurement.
{"material": "amorphous SiZrO₄ on monolayer MoTe₂", "family": "amorphous insulators on monolayer channels", "design": {"channel": "MoTe2", "host": "Zr", "guest": "Si", "share": 0.5, "nitrogen": 0}, "what": "one cell of amorphous SiZrO₄", "formula": "Zr18O72Si18", "method": "Quenched from the melt with the learned potential PET-MAD, which also gave the vibrations, and relaxed with its cell in r²SCAN (our DFT code). The gap with vibrations is from one snapshot, so its difference from the gap at rest is noisy. A gap is at Γ. It passes over one filled level for every 20 anions, and up to as many empty ones that are spread over fewer than ten atoms. The optical permittivity is from r²SCAN in VASP.", "check_against_measurements": {"summary": "This method failed its check, against 20 barriers for holes by photoemission on MoS₂ and WS₂ of one or more layers. A change of insulator was 1.31 eV off (root mean square), where 0.5 was allowed and predicting no change gives 1.28. The values were 1.0 eV off, and the worst, one each of TiO₂ and ZnO, 2.5 eV. Three changes of channel on silica were 0.95 eV off, against 0.57. Six conduction edges by internal photoemission were from 0.4 eV too low to 1.4 eV too high. These figures are from before hydrogen was tethered to the anions in the melt. The channel's gap, which the barrier for electrons subtracts, is unchecked, as are the density, the permittivity and the bonds.", "properties": {}}, "caveats": ["By our own rule, a cell is partly crystallised if its cations' strongest Bragg peak is over half a perfect crystal's. Glassy ones have 0.15 to 0.4 of it, and some lie between.", "The hybrid's gaps of these glasses can miss those of real films by about 2 eV either way. Silica's is 9.9 eV against a measured 8.9 (Afanas'ev and Stesmans, 2000)."], "quench_ps": 14.1, "partly_crystallised": false, "density_g_cm3": 3.477, "optical_permittivity_zz": 3.059, "gap_ev": {"r2scan": 4.952, "hse06": 6.082, "dielectric_dependent_pbe0": 7.624, "dielectric_dependent_pbe0_with_vibrations": 7.073}, "cations": {"Si": {"anions_around": 4.0, "median_bond_angstrom": 1.623}, "Zr": {"anions_around": 5.833, "median_bond_angstrom": 2.09}}, "largest_force_left_ev_angstrom": 0.04, "structure_from_learned_potential": {"lattice_angstrom": [[11.63, 0.0, 0.0], [0.0, 11.63, 0.0], [0.0, 0.0, 11.63]], "sites_fractional": [["Zr", 0.98, 0.8051, 0.4977], ["Si", 0.0406, 0.9393, 0.2418], ["Zr", 0.0195, 0.4286, 0.1239], ["O", 0.9762, 0.1795, 0.4297], ["Si", 0.9257, 0.0956, 0.5278], ["O", 0.4127, 0.0049, 0.8466], ["Si", 0.6058, 0.4813, 0.1045], ["O", 0.6301, 0.7074, 0.5276], ["O", 0.4438, 0.7018, 0.998], ["O", 0.9808, 0.6335, 0.8158], ["O", 0.6251, 0.3421, 0.83], ["Zr", 0.585, 0.4949, 0.7457], ["O", 0.6352, 0.0522, 0.6813], ["O", 0.3007, 0.5276, 0.9157], ["O", 0.1162, 0.4723, 0.2779], ["O", 0.8982, 0.5198, 0.257], ["O", 0.0625, 0.8367, 0.3351], ["O", 0.1372, 0.6318, 0.6482], ["Si", 0.0474, 0.1866, 0.3111], ["Zr", 0.9586, 0.6676, 0.9898], ["Si", 0.712, 0.5926, 0.5295], ["Si", 0.8442, 0.4489, 0.3685], ["O", 0.6783, 0.9694, 0.465], ["O", 0.1641, 0.4183, 0.7036], ["Zr", 0.3165, 0.8857, 0.5772], ["O", 0.2185, 0.0347, 0.729], ["O", 0.1049, 0.8881, 0.1288], ["Si", 0.3987, 0.571, 0.003], ["Zr", 0.3063, 0.3435, 0.6088], ["O", 0.0912, 0.2, 0.818], ["O", 0.5347, 0.4365, 0.2161], ["O", 0.7445, 0.5529, 0.3968], ["O", 0.0383, 0.6397, 0.4408], ["O", 0.4998, 0.9435, 0.0576], ["O", 0.1367, 0.8518, 0.5764], ["Zr", 0.0763, 0.6603, 0.2653], ["O", 0.9319, 0.4308, 0.4738], ["Zr", 0.7888, 0.3821, 0.9081], ["O", 0.8337, 0.7776, 0.3805], ["Zr", 0.785, 0.2389, 0.1806], ["Zr", 0.7849, 0.6776, 0.2497], ["O", 0.5703, 0.1605, 0.4989], ["O", 0.37, 0.0339, 0.5107], ["O", 0.9026, 0.4906, 0.0062], ["O", 0.7971, 0.1414, 0.556], ["Zr", 0.48, 0.2434, 0.8199], ["Zr", 0.2052, 0.3878, 0.8722], ["O", 0.0686, 0.8047, 0.9242], ["O", 0.8439, 0.2267, 0.0101], ["O", 0.192, 0.2166, 0.6064], ["O", 0.8292, 0.621, 0.5975], ["Zr", 0.099, 0.7637, 0.74], ["O", 0.6267, 0.939, 0.88], ["O", 0.813, 0.7347, 0.9325], ["O", 0.549, 0.1439, 0.9437], ["O", 0.5204, 0.4929, 0.9896], ["O", 0.9072, 0.9643, 0.224], ["O", 0.3277, 0.2758, 0.8827], ["O", 0.2378, 0.694, 0.2723], ["O", 0.6495, 0.6125, 0.1364], ["O", 0.097, 0.0623, 0.2747], ["Si", 0.4115, 0.4906, 0.2496], ["O", 0.6877, 0.825, 0.2116], ["O", 0.7081, 0.8413, 0.6994], ["Si", 0.1282, 0.1398, 0.6988], ["Zr", 0.5388, 0.7891, 0.1138], ["Si", 0.5893, 0.771, 0.6472], ["O", 0.8241, 0.0239, 0.8041], ["O", 0.2073, 0.4369, 0.4788], ["O", 0.3578, 0.5457, 0.1338], ["O", 0.5846, 0.6697, 0.7436], ["O", 0.723, 0.0998, 0.2401], ["O", 0.4777, 0.847, 0.6371], ["Si", 0.3601, 0.7141, 0.3333], ["Zr", 0.9262, 0.1452, 0.8751], ["Si", 0.2833, 0.9589, 0.8292], ["O", 0.8778, 0.2964, 0.8008], ["O", 0.7769, 0.3393, 0.3204], ["O", 0.3424, 0.7766, 0.454], ["O", 0.9688, 0.2562, 0.2143], ["O", 0.1122, 0.3549, 0.0088], ["O", 0.4212, 0.1918, 0.6664], ["O", 0.0071, 0.0916, 0.6426], ["O", 0.2238, 0.963, 0.9527], ["O", 0.0068, 0.0243, 0.9715], ["O", 0.6415, 0.4875, 0.5879], ["Si", 0.4345, 0.1553, 0.5287], ["Si", 0.0965, 0.9245, 0.9951], ["Si", 0.7045, 0.9678, 0.7689], ["Zr", 0.82, 0.6899, 0.7671], ["O", 0.0836, 0.5892, 0.0979], ["O", 0.7, 0.3817, 0.0802], ["O", 0.42, 0.587, 0.3496], ["O", 0.3292, 0.389, 0.2883], ["O", 0.1608, 0.2602, 0.3348], ["O", 0.9143, 0.9689, 0.4702], ["Si", 0.2047, 0.3889, 0.3447], ["Si", 0.521, 0.0089, 0.9386], ["O", 0.3778, 0.2684, 0.472], ["O", 0.4308, 0.4117, 0.719], ["Si", 0.6716, 0.0796, 0.5473], ["O", 0.7506, 0.5281, 0.8148], ["Zr", 0.7657, 0.9443, 0.318], ["Zr", 0.066, 0.5069, 0.5624], ["O", 0.4437, 0.7851, 0.2478], ["O", 0.9425, 0.803, 0.6749], ["O", 0.2711, 0.8352, 0.7632], ["O", 0.923, 0.7208, 0.1633]]}, "structure_after_r2scan": {"lattice_angstrom": [[11.646, -0.09, -0.546], [-0.09, 11.638, -0.082], [-0.546, -0.082, 11.655]], "sites_fractional": [["Zr", 0.9827, 0.8106, 0.4938], ["Si", 0.0391, 0.9419, 0.242], ["Zr", 0.0212, 0.4294, 0.1335], ["O", 0.9843, 0.1849, 0.4321], ["Si", 0.9209, 0.1018, 0.5169], ["O", 0.4045, 0.0106, 0.8401], ["Si", 0.5924, 0.469, 0.1035], ["O", 0.6266, 0.7149, 0.5147], ["O", 0.4261, 0.6759, 0.9968], ["O", 0.9904, 0.6325, 0.8199], ["O", 0.6322, 0.3488, 0.826], ["Zr", 0.6006, 0.4866, 0.7129], ["O", 0.6535, 0.0452, 0.6566], ["O", 0.2628, 0.5111, 0.9205], ["O", 0.124, 0.4771, 0.292], ["O", 0.8944, 0.5152, 0.2524], ["O", 0.0649, 0.8425, 0.3385], ["O", 0.143, 0.6302, 0.66], ["Si", 0.0502, 0.1924, 0.3168], ["Zr", 0.97, 0.6722, 0.991], ["Si", 0.7053, 0.5984, 0.5078], ["Si", 0.8375, 0.4527, 0.3607], ["O", 0.6685, 0.9771, 0.4347], ["O", 0.133, 0.4073, 0.6965], ["Zr", 0.3247, 0.8776, 0.5837], ["O", 0.1781, 0.0102, 0.7627], ["O", 0.1093, 0.8895, 0.1383], ["Si", 0.3735, 0.5477, 0.0048], ["Zr", 0.2944, 0.3365, 0.6408], ["O", 0.0878, 0.2002, 0.8242], ["O", 0.5341, 0.4337, 0.22], ["O", 0.7405, 0.5597, 0.3777], ["O", 0.0394, 0.6474, 0.4412], ["O", 0.5114, 0.9321, 0.0333], ["O", 0.1443, 0.8468, 0.5782], ["Zr", 0.0826, 0.6664, 0.2731], ["O", 0.9258, 0.437, 0.4725], ["Zr", 0.7942, 0.3855, 0.9107], ["O", 0.8344, 0.7771, 0.3692], ["Zr", 0.7798, 0.2394, 0.1767], ["Zr", 0.7871, 0.6754, 0.2333], ["O", 0.5572, 0.1622, 0.4985], ["O", 0.3703, 0.0348, 0.5478], ["O", 0.902, 0.4965, 0.0118], ["O", 0.7929, 0.1498, 0.529], ["Zr", 0.4782, 0.277, 0.8478], ["Zr", 0.1599, 0.3727, 0.8677], ["O", 0.0728, 0.8121, 0.9277], ["O", 0.8396, 0.2285, 0.0136], ["O", 0.2004, 0.191, 0.6328], ["O", 0.8233, 0.6233, 0.5865], ["Zr", 0.1057, 0.7638, 0.7452], ["O", 0.6279, 0.9662, 0.8618], ["O", 0.8217, 0.7291, 0.9228], ["O", 0.5391, 0.1533, 0.9547], ["O", 0.4877, 0.4582, 0.9932], ["O", 0.9043, 0.9588, 0.2128], ["O", 0.3042, 0.2969, 0.8365], ["O", 0.2442, 0.6971, 0.274], ["O", 0.6379, 0.6031, 0.1228], ["O", 0.0934, 0.0676, 0.2794], ["Si", 0.4174, 0.493, 0.2567], ["O", 0.686, 0.8178, 0.1939], ["O", 0.7171, 0.8408, 0.7019], ["Si", 0.1184, 0.1269, 0.712], ["Zr", 0.5271, 0.7808, 0.1034], ["Si", 0.5991, 0.7675, 0.641], ["O", 0.8335, 0.0272, 0.8119], ["O", 0.2127, 0.4378, 0.4978], ["O", 0.3451, 0.5277, 0.1372], ["O", 0.611, 0.6594, 0.7278], ["O", 0.7228, 0.0974, 0.2272], ["O", 0.4847, 0.8354, 0.6502], ["Si", 0.3734, 0.7275, 0.3266], ["Zr", 0.9316, 0.1492, 0.8954], ["Si", 0.2813, 0.9498, 0.8439], ["O", 0.8922, 0.3018, 0.8178], ["O", 0.7689, 0.3391, 0.3151], ["O", 0.3605, 0.7917, 0.4472], ["O", 0.9659, 0.2621, 0.2204], ["O", 0.093, 0.3426, 0.0177], ["O", 0.4525, 0.1986, 0.696], ["O", 0.9958, 0.0924, 0.6404], ["O", 0.2458, 0.9491, 0.9745], ["O", 0.0341, 0.0362, 0.983], ["O", 0.6348, 0.4886, 0.5519], ["Si", 0.4363, 0.1593, 0.5573], ["Si", 0.1135, 0.9271, 0.0056], ["Si", 0.7123, 0.9727, 0.761], ["Zr", 0.8287, 0.6831, 0.7577], ["O", 0.088, 0.5883, 0.1088], ["O", 0.6899, 0.378, 0.0755], ["O", 0.4437, 0.6056, 0.3392], ["O", 0.3422, 0.4026, 0.3207], ["O", 0.1673, 0.2663, 0.3415], ["O", 0.9087, 0.9739, 0.4574], ["Si", 0.2161, 0.3945, 0.363], ["Si", 0.5233, 0.0167, 0.9272], ["O", 0.3628, 0.2665, 0.5066], ["O", 0.4378, 0.4288, 0.7197], ["Si", 0.6683, 0.0821, 0.5251], ["O", 0.7672, 0.5182, 0.7959], ["Zr", 0.7658, 0.9437, 0.3042], ["Zr", 0.0683, 0.5096, 0.5597], ["O", 0.4406, 0.8004, 0.2354], ["O", 0.9495, 0.8, 0.6671], ["O", 0.28, 0.8276, 0.7745], ["O", 0.928, 0.7182, 0.162]]}, "run_times": ["r²SCAN and HSE06 on the channel in our DFT code, 2 runs (3 to 12 atoms): 17 to 235 s each on 16 vCPUs (AMD EPYC, Intel Xeon).", "melt, quench and vibrations of the glass with PET-MAD, 6 runs (108 atoms): 3,154 to 3,234 s each on 4 vCPUs (AMD EPYC).", "r²SCAN relaxation of the glass in our DFT code, 6 runs (108 atoms): 109 to 678 s each on 16 vCPUs (AMD EPYC, Intel Xeon).", "levels of the glass in our DFT code, once with HSE06 and twice with dielectric-dependent PBE0, 6 runs (108 atoms): 219 to 726 s each on 16 vCPUs (AMD EPYC, Intel Xeon).", "melt and quench of the film with PET-MAD, 16 runs (156 atoms): 1,976 to 2,989 s each on 4 vCPUs (AMD EPYC).", "relaxation of the sheet on the film with PET-MAD and D3, 16 runs (192 atoms): 530 to 849 s each on 4 vCPUs (AMD EPYC).", "r²SCAN+rVV10 relaxation of the stack in our DFT code, 16 runs (192 atoms): 101 to 195 s each on 16 vCPUs (AMD EPYC, Intel Xeon)."]}